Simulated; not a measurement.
{"formula": "Mg5In2Ga2", "space_group": "Cmce", "property": "plasma frequency and Fermi velocity", "method": {"name": "r²SCAN", "program": "The DFT code and BoltzTraP2 26.3.1", "known_error": "In our tests on 28 metals, its plasma frequencies missed the measured ones by 13% in the median and were mostly too high, most of all in the magnets Fe and FeSn, at 1.7 and 2.6 times the measured."}, "notes": ["The sums over the Fermi surface are at 300 K, without spin–orbit coupling. The plasma frequency is Drude's, unscreened. All electrons are taken to have one mean free path λ, which isn't calculated. Correlations that make electrons heavier are left out."], "caution": "Some of these results are doubtful; see the notes after them.", "values": {"plasma_frequency_eV": 5.07, "rms_fermi_velocity_1e5_m_per_s": 7.33, "resistivity_times_mean_free_path_1e-16_ohm_m2": 15.2, "lowest_plasma_frequency_eV": 3.97, "highest_plasma_frequency_eV": 5.64, "resistivity_times_mean_free_path_along_best_axis_1e-16_ohm_m2": 12.8, "resistivity_times_mean_free_path_along_worst_axis_1e-16_ohm_m2": 21.5}, "structure": {"cell": {"a": 16.815, "b": 6.858, "c": 6.836}, "sites": [["Mg", "4a", 0, 0, 0], ["Mg", "16g", 0.1212, 0.1745, 0.3248], ["In", "8d", 0.2297, 0, 0], ["Ga", "8f", 0, 0.1294, 0.6291]], "relaxed_in": "r²SCAN", "starting_structure": "a calculated one from the Alexandria database"}, "ground_state": {"method": "r²SCAN", "program": "dft", "energy_above_hull_meV_per_atom": 54, "magnetic_order": "none"}, "notes_on_the_results": {"notes": ["The plasma frequency is 5.64 eV along b, 5.43 along c and 3.97 along a, with a root mean square of 5.07. On their own k-mesh, these sums have 0.40 states per eV and atom at the Fermi level.", "The resistivity times λ is 12.8 × 10⁻¹⁶ Ω m² along b, 13.8 along c and 21.5 along a, with a harmonic mean of 15.2.", "A check of the slopes at some points suggests that the interpolation makes the plasma frequency about 4% too low."]}, "run_times": {"this_property": ["r²SCAN single point with band energies, 21 runs (18 atoms, 120 k-points): from 12 s (bands at 102 k-points) to 4.7 min (bands at 1,826 k-points) on 16 vCPUs, summing to 27 min.", "BoltzTraP2, band interpolation and Boltzmann transport, 5 runs (18 atoms, 9 bands): from 4 s (42 irreducible k-points) to 21 s (1,670 irreducible k-points) on 4 vCPUs (AMD EPYC), summing to 50 s.", "BoltzTraP2, band interpolation and Boltzmann transport, 2 runs (18 atoms, 9 bands): 85 s (4,680 irreducible k-points) and 10 min (12,782 irreducible k-points) on 32 vCPUs (AMD EPYC).", "Together these used 13 vCPU-hours."]}}